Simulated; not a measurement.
{"formula": "Y10In3Te3", "space_group": "P-62m", "property": "magnetic ground state among collinear orders", "method": {"name": "r²SCAN", "program": "dft", "known_error": "On metals with no moment on V to Ni or in an f shell in our tests, it told rightly whether a magnet has a net moment or is an antiferromagnet in 4 of 7, gave moments to 7 of 18 that have no magnetic order, and made weak magnets' moments several times too large. Its competing phases and elements may have used any of our builds. Put on one zero, their energies agreed within 0.13 meV per atom in nine of ten, but about one magnetic run in fifty ended in another state."}, "notes": ["The moments are spins alone, and a site's is that within a sphere whose radius is about 0.4 of its atom's shortest bond.", "A label such as Y3 counts that element's sites, in the structure's order.", "The values with spin–orbit coupling rest on a further run, with no atom moved and the spins started along c. All the others leave it out."], "caution": "Some of these results are doubtful; see the notes after them.", "structure": {"cell": {"a": 9.005, "c": 6.436}, "sites": [["Y", "3f", 0.2399, 0, 0], ["Y", "3g", 0.7567, 0, 0.5], ["Y", "4h", "1/3", "2/3", 0.2488], ["In", "3f", 0.6089, 0, 0], ["Te", "3g", 0.3878, 0, 0.5]], "relaxed_in": "r²SCAN", "starting_structure": "a calculated one from the Alexandria database"}, "values": {"magnetic_order": "antiferromagnetic", "kind_of_order_is_decided_in_this_method": true, "net_moment_μB_per_formula_unit": 0.0, "site_moments_μB": {"Y3": [0.15, -0.15]}, "with_spin_orbit": {"sizes_of_spin_moments_μB": {"Y": {"from": 0.0, "to": 0.18}}}, "without_it_on_the_same_k_points": {"sizes_of_spin_moments_μB": {"Y": {"from": 0.0, "to": 0.18}}}, "list_of_orders": [{"order": "the ground state's order (spins opposed in all of the Y3–Y3 pairs at 5.20 Å and all at 6.12 Å)", "energy_meV_per_magnetic_atom": -4.4}, {"order": "spins opposed in 1/3 of the Y3–Y3 pairs at 5.20 Å and 1/3 at 6.12 Å", "energy_meV_per_magnetic_atom": -2.9}, {"order": "spins opposed in 2/3 of the Y3–Y3 pairs at 5.20 Å and 2/3 at 6.12 Å", "energy_meV_per_magnetic_atom": -2.6}, {"order": "parallel spins (0.1 μB on Y)", "energy_meV_per_magnetic_atom": 0}]}, "ground_state": {"method": "r²SCAN", "program": "dft", "energy_above_hull_meV_per_atom": 14}, "notes_on_the_results": {"notes": ["By their coarse meshes of k-points, the list's energies can be several meV off.", "Spins are parallel out to 3.23 Å, and opposed in all of the Y3–Y3 pairs at 5.20 Å and in all at 6.11 Å. The spins form alternating (100) layers, 2.6 to 5.2 Å apart. The pairs that Te bridges at over 140° are Y–Te–Y at 6.12 Å (143°), all opposed. Only some starts reach its moments, and DFT often gives such a metal moments that the real one lacks, so this one's may not be real.", "This is the lowest state found from 18 collinear starts. The list's distances and energies, per magnetic atom, are from rougher runs with fewer k-points, on the structure relaxed from parallel spins. With the full k-points, and relaxed only where that promised a gain, this state lies 4.7 meV per magnetic atom below parallel spins. Relaxing this order promised next to no gain, so its structure is the one to which the parallel start relaxed. The list leaves out the state without moments, which lies at +7.3. The atoms that count as magnetic here are 2/5 of the Y."]}}